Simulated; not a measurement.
{"formula": "RbCrF6", "space_group": "R-3", "property": "phonon spectrum", "method": {"name": "harmonic phonons by finite displacements in r²SCAN+U", "program": "Our DFT code for the forces and phonopy 4.13 for the interpolation, with our own scripts for the force constants and sums", "known_error": "In our tests of r²SCAN, 11 of 136 crystals with a measured structure had an imaginary mode, and in 7 crystals whose lowest mode was at 20i to 73i cm⁻¹, VASP's lay within 9 cm⁻¹ of it."}, "notes": ["The force constants are from frozen waves at 4 distinct wavevectors, on a superlattice that is at least 9 Å across.", "The LO–TO splitting is from Born charges and ε∞ found by perturbation theory in our DFT code with PBEsol+U, on the crystal as relaxed in PBEsol+U, with a U of 2.8 eV on Cr, so the longitudinal modes and the highest frequency are less sure than the rest.", "The optical frequencies at Γ are without the shift of the longitudinal modes.", "The zone's boundary is listed only where a wave doubles the cell.", "The dispersion's lines are in the reciprocal axes of the conventional cell, and run from Γ up to the wave that doubles the primitive cell. A point with * is interpolated, which is least sure for the lowest branches, and can make a real mode imaginary. At ζ = 0 the longitudinal modes have their shift for that direction. On a superlattice under 10 Å across, a low mode with * can be off by half or more, as one was in our test of HfVGe.", "A negative frequency is an imaginary one.", "Wavevectors q are in the reciprocal axes of the conventional cell.", "The remaining notes are on the crystal's structure and ground state.", "In our tests on five chlorides and bromides, the gap in r²SCAN with a U was up to 1.5 eV too narrow. We have tested no fluoride, whose gap may be several eV too narrow.", "r²SCAN+U can choose the wrong magnetic order, or give one to a crystal that really has none."], "caution": "Some of these results are doubtful; see the notes after them.", "values": {"has_imaginary_modes": null, "most_imaginary_frequency_cm-1": null, "most_imaginary_at": null, "highest_frequency_cm-1": null, "optical_frequencies_at_gamma_cm-1": null, "highest_longitudinal_frequency_at_gamma_cm-1": null, "frequencies_at_zone_boundary_cm-1": null, "dispersion_cm-1": null, "density_of_states": null, "mean_frequency_cm-1": null, "zero_point_energy_meV_per_atom": null, "vibrational_entropy_J_per_K_mol_atoms": null, "isochoric_heat_capacity_J_per_K_mol_atoms": null}, "structure": {"cell": {"a": 7.46, "c": 7.44}, "sites": [["Rb", "3a", 0, 0, 0], ["Cr", "3b", 0, 0, 0.5], ["F", "18f", 0.0591, 0.2165, 0.6371]], "relaxed_in": "r²SCAN+U (U = 1 eV on Cr)", "starting_structure": "a calculated one from the Materials Project"}, "ground_state": {"method": "r²SCAN+U", "program": "our DFT code", "energy_above_hull_meV_per_atom": 0, "magnetic_order": "ferromagnetic", "kind_of_order_is_decided_in_this_method": false}, "notes_on_the_results": {"notes": ["There are imaginary modes at 4 of the 4 wavevectors that were calculated. The lowest calculated mode is 286i cm⁻¹ at q = (1/2, 0, 1/2). It has 97% of its kinetic energy on F. F moves furthest. So the crystal, as calculated, would distort at 0 K. But the noise in the force constants is put at 0.15 eV/Å², far above the usual. With a Hubbard U that can mean that the slightest shifts rearrange the electrons, so that the forces aren't proportional to them. The size of that frequency then means little.", "The sums over the modes don't count as values, since they need every mode to be real. With every imaginary mode, which is 8.4% of all, taken as a real one of the same size, the sums over the zone give a mean frequency of 270 cm⁻¹, a zero-point energy of 50.2 meV per atom, and at 298 K an entropy of 29.3 and a heat capacity of 20.8 J/(K·mol of atoms). The lowest gap in the spectrum runs from 244 to 314 cm⁻¹.", "With a Hubbard U, so large an imaginary mode, beside unusually noisy force constants, may mean that the electrons' calculated state is itself unstable, or nearly so, to an order of charges or orbitals that its cell or symmetry leaves out. It then doesn't show that the real crystal distorts. So none of its frequencies counts as a value.", "The forces are those of its calculated ferromagnetic order at 0 K.", "The remaining notes are on the crystal's structure and ground state.", "The magnetic order is undecided, since the lowest states are too close to rank with confidence."]}, "run_times": {"this_property": ["Our DFT code, r²SCAN+U single point, 43 runs (spin-polarised): from 33 s (8 atoms, 576 k-points) to 2.2 min (16 atoms, 288 k-points) on 16 vCPUs (AMD EPYC), summing to 62 min.", "Our DFT code, PBEsol+U single point, 5 runs (8 atoms, spin-polarised): from 5 s (81 k-points) to 13 s (432 k-points) on 4 vCPUs (AMD EPYC), summing to 37 s.", "Our DFT code, PBEsol+U search for the lowest filling of the orbitals, 2 runs (8 atoms, 3×3×3 k-mesh, spin-polarised, light settings): 3 to 25 s each on 4 vCPUs (AMD EPYC).", "Our DFT code, PBEsol+U relaxation, 2 runs (8 atoms, 160 k-points, spin-polarised): 9 s (2 steps) and 25 s (12 steps) on 4 vCPUs (AMD EPYC).", "Our DFT code, PBEsol+U relaxation (8 atoms, 320 k-points, spin-polarised, 2 steps): 8 s on 16 vCPUs (AMD EPYC).", "Our DFT code, PBEsol+U single point with band energies (8 atoms, 320 k-points, bands at 179 k-points, spin-polarised): 8 s on 16 vCPUs (AMD EPYC).", "Our DFT code, PBEsol+U single point with band energies (8 atoms, 320 k-points, bands at 33 k-points, spin-polarised): 18 s on 4 vCPUs (AMD EPYC).", "Our DFT code, PBEsol+U DFPT permittivity and Born charges with their ground state (8 atoms, 160 k-points, further k-points of its own for the field's response, spin-polarised): 20 s on 16 vCPUs (AMD EPYC).", "phonopy, phonon spectrum and thermal properties from given force constants (8 atoms): 3 s on 4 vCPUs (AMD EPYC).", "phonopy, phonon density of states from given force constants (8 atoms): 2 s on 4 vCPUs (AMD EPYC).", "phonopy, phonon dispersion from given force constants (8 atoms): 2 s on 4 vCPUs (AMD EPYC).", "Together these used 17 vCPU-hours."]}}